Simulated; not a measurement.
{"formula": "Cr3MnNi12", "space_group": "P4/mmm", "property": "orbital make-up of the electronic states", "method": {"name": "r²SCAN, with Löwdin's projections of the states", "program": "our DFT code", "known_error": "In our tests on 61 crystals, our DFT code and VASP agreed within 0.05 eV on a centre and 1 point on a share nine times in ten, but another choice of orbitals often changes a share by 10 to 60% of itself, and typically moves a centre by 0.1 eV, or by 0.3 for an early metal's d and 0.7 for a metal's p."}, "notes": ["Our DFT code projects the states on free atoms' orbitals, made orthogonal by Löwdin's method, and our own script averages over energy, so counts and shares are approximate.", "A shell's centre is the mean energy of the middle 80% of its filled states, over all its element's atoms, and its marks are the means around their 10% and 90% points. Its count includes its share of the bonds, so a formally empty shell has one too.", "Energies are from the Fermi level, and states are counted down to −12 eV, or −17 for Cr 3d. A shell may have gaps between its marks, so its centre is a mean and needn't be a level. Weight in a distant band can pull a mark far out, and the centre too.", "Densities of states are of both spins, and are converged to about 5%, except beside narrow peaks and in dips. Those at the Fermi level are averaged over about 0.1 eV, so beside a steep edge they take in its tail.", "The rest of the states lies in shells that aren't named, such as most elements' outer s, or in no orbital, as between the atoms. Most metals' empty p shells aren't projected on, so their neighbours' counts and shares take in part of that weight.", "The remaining notes are on the crystal's structure and ground state.", "r²SCAN puts the magnetic metals Cr, Fe and Co too low in energy beside many of their compounds, so one that has been made can seem unstable, most of all where that element is among its competing phases.", "r²SCAN can give a metal moments that are too large, or that the real one lacks, and can choose the wrong order."], "values": {"filled_shells": {"Cr 3d": {"electrons_per_atom": 5.1, "centre_eV": -2.24, "lower_mark_eV": -4.6, "upper_mark_eV": -0.3}, "Mn 3d": {"electrons_per_atom": 5.7, "centre_eV": -2.63, "lower_mark_eV": -4.7, "upper_mark_eV": -0.8}, "Ni 3d": {"electrons_per_atom": 8.8, "centre_eV": -2.17, "lower_mark_eV": -4.0, "upper_mark_eV": -0.7}}, "states_at_the_fermi_level_per_eV_per_atom": 1.04, "mean_states_per_eV_per_atom_in_ranges_from_the_fermi_level": {"−1.5 to 0 eV": 1.8, "−0.3 to 0 eV": 1.06, "0 to 0.3 eV": 1.02, "0 to 1.5 eV": 0.58}, "shares_at_the_fermi_level_percent": {"Ni 3d": 69, "Cr 3d": 24, "Mn 3d": 1, "the rest": 6}, "states_at_the_fermi_level_per_eV_per_atom_of_its_element": {"Cr 3d": 1.33, "Mn 3d": 0.2, "Ni 3d": 0.96}}, "structure": {"cell": {"a": 3.531, "c": 14.139}, "sites": [["Cr", "1a", 0, 0, 0], ["Cr", "2g", 0, 0, 0.2491], ["Mn", "1b", 0, 0, 0.5], ["Ni", "1c", 0.5, 0.5, 0], ["Ni", "1d", 0.5, 0.5, 0.5], ["Ni", "2h", 0.5, 0.5, 0.2488], ["Ni", "4i", 0, 0.5, 0.1251], ["Ni", "4i", 0, 0.5, 0.3737]], "relaxed_in": "r²SCAN", "starting_structure": "a calculated one from the Alexandria database"}, "ground_state": {"method": "r²SCAN", "program": "our DFT code", "energy_above_hull_meV_per_atom": 23, "magnetic_order": "ferromagnetic"}, "notes_on_the_results": {"notes": ["Within 1.5 eV of the Fermi level the density of states, per eV and atom and averaged over about 0.1 eV, is highest (2.45) at −1.15 eV. Within 1.5 eV of the Fermi level it is lowest (0.24) at +1.05 eV."]}, "run_times": {"this_property": ["Our DFT code, r²SCAN single point with density of states (16 atoms, 300 k-points, 1,805-point k-mesh for the density of states, spin-polarised): 2.1 min on 16 vCPUs (Intel Xeon)."]}}